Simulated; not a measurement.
{"formula": "NdFeO3", "space_group": "Pnma", "property": "relaxed structure and ground state", "method": {"name": "r²SCAN", "program": "VASP 6.6.1", "in_general": "The crystal is relaxed with density functional theory in VASP, a plane-wave PAW code, using r²SCAN, a meta-GGA functional, with spin. DFT starts from a learned potential's guess (PET-MAD or PET-OMat) where that lies near the starting structure, and from the starting structure too where the guess goes far. A few collinear magnetic orders are tried wherever a moment survives, and the relaxation keeps the starting symmetry unless such an order lowers it. All this is at 0 K, for perfectly ordered crystals, without zero-point energy, spin–orbit coupling, a Hubbard U or long-range dispersion forces. VASP gives the energies, forces and stresses, and our own optimiser moves the atoms and the cell, with the stress corrected for the finite cutoff.", "caveats": ["Holding 4f in the core leaves false steps in formation energy. Beyond La's own error against measurement, our sesquioxides in plain r²SCAN are bound too weakly by 0.4 eV for each Pr, 0.2 for Nd and 0.1 for Sm, Gd or Lu, and too strongly by 0.1 for Tb to Er and 0.25 for Tm.", "The steps are smaller in halides and alloys. The energy above competing phases mostly cancels these steps. A frozen 4f shell overstates the lanthanides' contraction. In our r²SCAN tests against measured cells, insulators' volumes were typically 2% too large with Pr or Nd and 1 to 2% too small with Dy to Tm, against 0.5% too large with Y, La or Lu.", "Our PAW files hold the 4f electrons of Nd in the core, as those of a trivalent ion, so its 4f moments and levels are left out unless a method treats that shell by name."]}, "notes": ["Nd is calculated as trivalent, with its 4f electrons held in the core, so their moment and levels are left out.", "Holding 4f in the core leaves false steps in formation energy. Beyond La's own error against measurement, our sesquioxides in plain r²SCAN are bound too weakly by 0.4 eV for each Pr, 0.2 for Nd and 0.1 for Sm, Gd or Lu, and too strongly by 0.1 for Tb to Er and 0.25 for Tm. The steps are smaller in halides and alloys. The energy above competing phases mostly cancels these steps. A frozen 4f shell overstates the lanthanides' contraction. In our r²SCAN tests against measured cells, insulators' volumes were typically 2% too large with Pr or Nd and 1 to 2% too small with Dy to Tm, against 0.5% too large with Y, La or Lu."], "values": {"volume_Å3_per_atom": 11.85, "density_g_per_cm3": 6.95, "formation_energy_eV_per_atom": -2.763, "band_gap_eV": 1.69, "least_direct_gap_eV": 1.69, "magnetic_order_without_4f_moments": "antiferromagnetic", "net_spin_moment_without_4f_moments_μB_per_formula_unit": 0.0, "largest_atomic_spin_moment_without_4f_moments_μB": 3.8}, "structure": {"cell": {"a": 5.61, "b": 7.761, "c": 5.443}, "sites": [["Nd", "4c", 0.053, 0.25, 0.4874], ["Fe", "4a", 0, 0, 0], ["O", "4c", 0.4768, 0.25, 0.5867], ["O", "8d", 0.2063, 0.5462, 0.7064]], "relaxed_in": "r²SCAN", "starting_structure": "a measured one from the Crystallography Open Database", "before_relaxation": {"space_group": "Pnma", "cell": {"a": 5.589, "b": 7.762, "c": 5.449}, "sites": [["Nd", "4c", 0.0491, 0.25, 0.4891], ["Fe", "4a", 0, 0, 0], ["O", "4c", 0.476, 0.25, 0.5866], ["O", "8d", 0.2051, 0.5459, 0.7045]]}}, "measured": ["Measured at 293 K: a = 5.589 Å, b = 7.762 Å and c = 5.449 Å (Streltsov and Ishizawa, Acta Crystallographica B, 1999; COD 2003124). The relaxed volume is 0.2% larger. In the measured cell, the relaxed fractional coordinates put every atom within 0.03 Å of its measured place."], "notes_on_the_results": {"notes": ["Relaxed NdFeO₃: space group Pnma, 20 atoms in the primitive cell, 11.85 Å³ per atom, 6.95 g/cm³", "Neighbours: Nd has 8 O at 2.36 to 2.73 Å [1 more O at 3.15 Å]. Fe has 6 O (2 at 2.00, 2 at 2.01 and 2 at 2.03 Å) [FeO₆ octahedron]. O1 has 2 Fe at 2.00 Å (152° apart) and 2 Nd at 2.36 and 2.44 Å. O2 has 2 Fe at 2.01 and 2.03 Å (152° apart) and 3 Nd (1 at 2.39, 1 at 2.58 and 1 at 2.73 Å). The shortest Nd–Fe distance is 3.17 Å, Nd–Nd 3.81 Å and Fe–Fe 3.88 Å.", "Formation energy: −2.763 eV per atom, from double hcp Nd (space group P6_3/mmc), ferromagnetic bcc Fe (space group Im-3m) and O₂ molecules.", "Magnetism: antiferromagnetic, with no net moment. Spins are opposed in all of the Fe–Fe pairs at 3.88 Å and in all at 3.91 Å. The spins form alternating (110) layers, 2.3 Å apart. The pairs that O bridges at over 140° are Fe–O–Fe at 3.88 Å (152°) and 3.91 Å (152°), all opposed. The moments within atomic spheres, whose radii are about 0.4 of each atom's shortest bond and so grow with it, are Fe ±3.80 μB. Nd's 4f moment is left out, since its 4f electrons are held in the core.", "This is the lowest state found from 18 collinear starts. On the structure relaxed from parallel spins, rougher runs with fewer k-points give the states these energies in meV per Fe, by the share of Fe–Fe pairs that are opposed: this order (all at 3.89 Å, all at 3.93 Å and none at 5.46 Å), −290; half at 3.89 Å, all at 3.93 Å and none at 5.46 Å, −250; all at 3.89 Å, half at 3.93 Å and none at 5.46 Å, −209; none at 3.89 Å, all at 3.93 Å and none at 5.46 Å, −206; parallel, 0. With each relaxed and with the full k-points, this state lies 300 meV per Fe below parallel spins. The list leaves out further states, from −205 up. In the list, the state at 0 is a metal.", "Band gap (r²SCAN): 1.69 eV, direct, at the zone-boundary point k = (0, 0.5, 0.5). Here k is in the reciprocal axes of the conventional cell."]}, "run_times": {"this_calculation": ["The learned potential PET-OMat, first guess at the structure, which DFT may not use (20 atoms): 13 s on 4 vCPUs (AMD EPYC).", "VASP, r²SCAN single point, 5 runs (20 atoms, light settings): from 6.2 min (72 k-points) to 16 min (72 k-points, spin-polarised) on 4 vCPUs, summing to 57 min.", "VASP, r²SCAN single point, 18 runs (spin-polarised): from 4.5 min (20 atoms, 72 k-points, light settings) to 31 min (40 atoms, 32 k-points, light settings) on 16 vCPUs, summing to 5.7 h.", "The learned potential PET-OMat, finite-difference Hessian to precondition DFT's relaxation, 2 runs (20 atoms): 14 s each on 4 vCPUs (AMD EPYC).", "VASP, r²SCAN relaxation, 2 runs (20 atoms, spin-polarised): 19 min (24 k-points, 3 steps) and 20 min (90 k-points, 2 steps) on 16 vCPUs (AMD EPYC).", "VASP, r²SCAN single point with band energies (20 atoms, 96 k-points, bands at 131 k-points, spin-polarised): 90 min on 16 vCPUs (AMD EPYC).", "Together these used 130 vCPU-hours."]}}